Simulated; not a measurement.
{"formula": "RbBH4", "space_group": "F-43m", "property": "relaxed structure and ground state", "method": {"name": "LAK", "program": "VASP 6.6.1", "in_general": "The crystal is relaxed with density functional theory in VASP, a plane-wave PAW code, using LAK, a meta-GGA functional, with spin. DFT starts from a learned potential's guess (PET-MAD or PET-OMat) where that lies near the starting structure, and from the starting structure too where the guess goes far. A few collinear magnetic orders are tried wherever a moment survives, and the relaxation keeps the starting symmetry unless such an order lowers it. All this is at 0 K, for perfectly ordered crystals, without zero-point energy, spin–orbit coupling, a Hubbard U or long-range dispersion forces. VASP gives the energies, forces and stresses, and our own optimiser moves the atoms and the cell, with the stress corrected for the finite cutoff.", "caveats": ["At room temperature it is cubic, with its BH₄ ions oriented at random. This is an ordered cubic model, in which they all have the same orientation."]}, "values": {"volume_Å3_per_atom": 13.56, "density_g_per_cm3": 2.05, "formation_energy_eV_per_atom": -0.491, "band_gap_eV": 6.22, "least_direct_gap_eV": 6.32, "magnetic_order": "none"}, "structure": {"cell": {"a": 6.878}, "sites": [["Rb", "4a", 0, 0, 0], ["B", "4b", 0.5, 0.5, 0.5], ["H", "16e", 0.397, 0.397, 0.397]], "relaxed_in": "LAK", "starting_structure": "a calculated one from the Materials Project", "before_relaxation": {"space_group": "F-43m", "cell": {"a": 6.906}, "sites": [["Rb", "4a", 0, 0, 0], ["B", "4b", 0.5, 0.5, 0.5], ["H", "16e", 0.3976, 0.3976, 0.3976]]}}, "notes_on_the_results": {"notes": ["Relaxed RbBH₄: space group F-43m, 6 atoms in the primitive cell, 13.56 Å³ per atom, 2.05 g/cm³", "Neighbours: Rb has 12 H at 2.91 Å. B has 4 H at 1.23 Å. H has 1 B at 1.23 Å and 3 Rb at 2.91 Å.", "Formation energy: −0.491 eV per atom, from bcc Rb (space group Im-3m), α-rhombohedral B (space group R-3m) and H₂ molecules.", "Magnetism: no moments survive from a start with parallel spins.", "Band gap (LAK): 6.22 eV, indirect, from Γ to X. The least direct gap is 6.32 eV, at X."]}, "run_times": {"this_calculation": ["The learned potential PET-MAD, first guess at the structure, which DFT may not use (6 atoms): 17 s on 4 vCPUs (Intel Xeon).", "VASP, LAK single point, 2 runs (6 atoms): 25 s (4×4×4 k-mesh, spin-polarised, light settings) and 25 s (6×6×6 k-mesh) on 4 vCPUs (AMD EPYC).", "The learned potential PET-OMat, finite-difference Hessian to precondition DFT's relaxation (6 atoms): 7 s on 4 vCPUs (Intel Xeon).", "VASP, LAK relaxation (6 atoms, 4×4×4 k-mesh, 3 steps): 49 s on 4 vCPUs (AMD EPYC).", "VASP, LAK single point with band energies (6 atoms, 5×5×5 k-mesh, bands at 70 k-points): 76 s on 4 vCPUs (AMD EPYC).", "Together these used 13 vCPU-minutes."]}}